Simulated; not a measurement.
{"formula": "Cs2Zr(PO4)2", "space_group": "P-3m1", "property": "band gap", "method": {"name": "HSE06, without phonons or spin–orbit coupling, but for the values that name the coupling", "program": "dft", "known_error": "In our tests on crystals other than halides to which it gave 4 to 6 eV, HSE06 missed 14 measured band gaps by 0.4 eV on average, nearly always too narrow, and 28 edges of absorption by as much, either way."}, "values": {"band_gap_eV": 5.99, "gap_type": "indirect, but nearly direct", "valence_top_at": "L", "conduction_bottom_at": "Γ", "least_direct_gap_eV": 6.0, "least_direct_gap_at": "Γ", "band_gap_with_spin_orbit_eV": 5.98}, "structure": {"cell": {"a": 5.463, "c": 9.43}, "sites": [["Cs", "2d", "1/3", "2/3", 0.3386], ["Zr", "1a", 0, 0, 0], ["P", "2d", "1/3", "2/3", 0.817], ["O", "2d", "1/3", "2/3", 0.6567], ["O", "6i", 0.1799, 0.8201, 0.8735]], "relaxed_in": "r²SCAN", "starting_structure": "a calculated one, made by putting other elements into a structure from the Materials Project or the Crystallography Open Database and relaxing it with the learned potential PET-OMat"}, "ground_state": {"method": "r²SCAN", "program": "dft", "energy_above_hull_meV_per_atom": 0, "band_gap_eV": 4.83, "magnetic_order": "none"}, "notes_on_the_results": {"notes": ["The gap with spin–orbit coupling is HSE06's, less the 0.01 eV that the coupling takes from the gap in r²SCAN on this structure.", "The remaining notes are on the crystal's structure and ground state.", "The crystal's relaxation began in space group P-3 with 13 atoms in the primitive cell, and ended within 0.03 Å of the higher symmetry of space group P-3m1."]}, "run_times": {"this_property": ["HSE06 single point with band energies (13 atoms, 32 k-points, bands at 1 k-point): 17 s on 16 vCPUs (Intel Xeon).", "r²SCAN+SOC single point with band energies (13 atoms, 48 k-points, with a search for the band edges over many further k-points): 19 s on 16 vCPUs (Intel Xeon).", "Together these used 9.6 vCPU-minutes.", "Of these, the runs added for a study of the band edges with spin–orbit coupling (methods run: r²SCAN+SOC) used 5.1 vCPU-minutes.", "A calculation may also rest on runs that weren't added for it."]}}